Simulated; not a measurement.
{"material": "amorphous SiO₂/largely crystalline HfO₂ with an oxide layer of 75% La and 25% Mg", "family": "dipole layers between amorphous silica and largely crystalline hafnia", "design": {"dopant": "La", "codopant": "Mg", "share": 25}, "added_cations_1e14_per_cm2": {"La": 5.44, "Mg": 1.81}, "method": "Learned potentials made this structure. NEP89 quenched the two films, and PET-MAD relaxed them, and then, with every mass set to 25 u, melted the middle of the stack at 5000 K, held it at 3200 K for 4.5 ps, cooled it to 1400 K in 9 ps and then to 100 K, and relaxed it. r²SCAN at 500 eV (PAW, Γ point, dipole correction) then relaxed it for up to 12 steps, towards 0.12 eV/Å. Atoms tagged 0 stayed where the potentials put them, and those tagged 2 moved as one body. The undoped stacks' and crystalline oxides' values were calculated beforehand in the DFT code, with the same PAW files. A threshold shift is the vacuum step of a blank, which is the same stack with a layer of HfO₂, less this stack's.", "check_against_measurements": "This method missed its check: for six elements, differences between mean shifts were 0.32 V off, where 0.25 was allowed and predicting no change gives 0.44. That supports a large change's direction, and not its size. The other quantities are unchecked.", "limits": "There is no silicon channel, gate metal or fixed charge, and the layer was put at the interface by hand. The potentials have no explicit long-range electrostatics. PET-MAD's energies favour large dipoles more than r²SCAN's do, so it probably exaggerates differences between layers. The slab's free faces can set its gap. The melt's height is fixed by an assumed volume for each oxide, which the added thickness mostly repeats.", "note": "This is one small glass. Its step scatters from glass to glass by 0.6 to 1.2 V, depending on the layer, so only the mean of many is a prediction. A state's shares are as the DFT code divides it among the atoms, and another division would give other shares.", "zero_of_the_shifts": "The blank only adds HfO₂ to HfO₂, which should shift nothing, yet its vacuum step lies 0.26 ± 0.05 V from that of the stack with no layer, for an unknown cause. So the zero of these shifts is unsure by about that much, and those from the blank were mostly more negative than the measured ones.", "threshold_shift_of_all_cells_V": {"mean": -0.544, "standard_error": 0.069, "cells": 126, "mean_from_the_stack_with_no_layer": -0.279}, "r2SCAN": {"vacuum_step_hafnia_less_silica_eV": -1.1, "slab_gap_eV": 4.053, "highest_filled_state_shares": {"O": 0.95, "Si": 0.0, "Hf": 0.04, "La": 0.0, "Mg": 0.0}, "lowest_empty_state_shares": {"O": 0.32, "Si": 0.02, "Hf": 0.05, "La": 0.59, "Mg": 0.02}, "threshold_shift_V": -0.518, "largest_force_left_eV_per_angstrom": 0.062, "dopants": {"La": {"effective_coordination_number": 5.71, "oxygen_bond_angstrom": 2.439, "share_of_its_oxygens_on_Si": 0.42, "share_of_its_oxygens_on_Hf": 0.68}, "Mg": {"effective_coordination_number": 3.65, "oxygen_bond_angstrom": 1.967, "share_of_its_oxygens_on_Si": 0.67, "share_of_its_oxygens_on_Hf": 0.17}}, "Si_O_Si_bridges": 40, "oxygens_on_one_Si": 16, "O_O_bonds": 0}, "structure_from_the_learned_potentials": {"cell_angstrom": [10.5, 10.5, 29.0], "elements": "O O O O Si O Si O O O O O Si O O Si Si Si O Si Si O O O Si O Si O O Si O O O Si O O O O O Si Si O O Si O O O O O Si Si O O O O O O Si Si O Si O O O Si Si O O Si O O Si O O Hf Hf O O O O O O O O O Hf Hf O Hf O Hf Hf Hf Hf O O Hf O Hf O O O O O O O O Hf Hf O Hf Hf Hf O O O Hf O O O O O O Hf O Hf O O O O O O Hf Hf O O O Hf O O O O Hf Hf La O O O La Mg O O La La La O La O Mg O O O O", "tags": "1011000011011110101110010000111011011111000100010111010000001110010100101121121211222112121112222122121112122222112222212112111112122121111222121111111111111111111", "positions_angstrom": [[4.978, 7.366, 10.264], [8.443, 6.073, 7.774], [5.474, 4.997, 9.498], [5.631, 9.03, 12.174], [9.724, 2.888, 8.256], [2.887, 0.908, 7.96], [4.263, 3.494, 6.928], [10.034, 6.24, 5.764], [0.789, 9.301, 10.098], [0.432, 0.445, 12.399], [4.219, 4.968, 6.261], [9.842, 6.699, 10.164], [3.398, 1.849, 9.228], [3.149, 5.295, 10.52], [7.552, 7.542, 11.231], [7.697, 0.242, 5.785], [8.34, 2.16, 10.825], [8.454, 5.959, 6.141], [7.739, 0.214, 17.913], [2.631, 8.799, 13.998], [2.766, 3.874, 11.254], [3.634, 6.554, 8.123], [2.22, 6.694, 5.958], [7.934, 0.81, 11.609], [1.938, 1.7, 6.874], [7.77, 4.581, 5.551], [6.352, 8.117, 6.045], [4.83, 7.526, 5.901], [7.938, 5.125, 10.158], [6.168, 8.319, 10.868], [6.835, 2.843, 10.457], [3.028, 2.708, 6.172], [8.914, 8.85, 8.94], [9.096, 5.637, 9.178], [8.655, 2.882, 7.068], [9.164, 1.939, 9.448], [4.099, 3.277, 12.126], [9.106, 3.069, 11.893], [2.369, 2.591, 10.318], [7.552, 10.189, 16.363], [7.491, 9.409, 8.428], [9.236, 10.458, 5.342], [0.541, 7.594, 7.859], [0.682, 9.488, 11.749], [6.641, 9.567, 5.313], [3.904, 3.24, 8.52], [10.012, 4.357, 8.89], [6.577, 9.527, 9.788], [6.643, 8.289, 7.628], [4.258, 6.088, 9.573], [6.564, 4.448, 10.532], [4.855, 4.502, 14.406], [7.672, 0.173, 7.419], [9.933, 8.488, 12.142], [0.144, 10.117, 7.626], [0.609, 8.67, 5.458], [5.844, 3.1, 6.757], [0.024, 8.908, 8.707], [0.727, 7.261, 6.259], [7.322, 1.73, 5.233], [9.103, 7.216, 11.566], [0.269, 5.687, 16.115], [9.198, 6.032, 12.657], [1.306, 0.767, 5.702], [0.179, 10.134, 5.996], [5.358, 3.781, 13.07], [0.671, 2.4, 7.674], [6.23, 4.86, 12.126], [3.73, 6.478, 6.525], [7.495, 7.1, 5.499], [4.412, 0.986, 10.06], [7.357, 3.101, 6.14], [4.97, 3.434, 17.697], [7.364, 9.264, 19.928], [7.311, 7.182, 23.339], [9.01, 0.11, 19.537], [3.646, 5.591, 16.493], [8.459, 1.932, 23.767], [2.342, 0.432, 17.282], [8.785, 3.683, 21.954], [7.197, 2.22, 19.562], [1.94, 6.332, 18.547], [3.209, 5.428, 23.764], [0.811, 3.679, 21.761], [0.772, 8.931, 23.719], [3.812, 7.394, 19.083], [5.586, 3.71, 19.548], [8.46, 8.93, 23.767], [8.858, 3.67, 19.553], [6.06, 3.684, 21.754], [3.902, 10.423, 16.207], [3.953, 3.655, 16.051], [7.228, 7.193, 19.684], [7.311, 3.682, 23.34], [3.215, 8.935, 23.763], [6.019, 8.933, 23.708], [4.651, 8.934, 22.234], [9.765, 1.913, 20.174], [9.903, 8.932, 22.245], [3.214, 1.932, 23.763], [0.116, 1.606, 15.384], [3.53, 3.682, 21.946], [8.94, 7.207, 18.598], [7.29, 6.129, 15.145], [4.598, 9.149, 20.046], [3.535, 7.183, 21.954], [1.974, 3.485, 15.662], [4.65, 1.934, 22.233], [7.314, 0.181, 23.34], [0.77, 1.934, 23.722], [9.902, 1.933, 22.246], [2.064, 3.681, 23.344], [5.956, 0.275, 19.458], [10.027, 8.984, 20.196], [8.783, 7.185, 21.948], [6.014, 5.433, 23.711], [2.064, 7.182, 23.344], [6.061, 7.181, 21.752], [0.813, 7.185, 21.76], [7.271, 4.975, 19.556], [3.534, 0.185, 21.947], [4.548, 5.467, 20.061], [2.106, 8.483, 19.713], [2.069, 0.182, 23.345], [3.889, 1.674, 15.166], [0.523, 10.295, 16.481], [1.617, 3.97, 12.375], [9.103, 9.828, 15.817], [5.806, 7.205, 18.405], [0.766, 5.436, 23.712], [0.054, 0.228, 18.335], [8.457, 5.435, 23.763], [4.648, 5.432, 22.236], [10.496, 3.695, 16.04], [6.018, 1.935, 23.707], [5.062, 0.19, 17.73], [6.844, 8.735, 16.264], [1.955, 6.756, 16.516], [10.01, 5.372, 20.145], [8.787, 0.182, 21.954], [0.813, 0.181, 21.764], [6.062, 0.181, 21.754], [0.406, 7.189, 19.584], [9.898, 5.435, 22.239], [8.639, 1.417, 13.856], [9.376, 3.825, 14.385], [4.638, 1.828, 20.102], [6.404, 2.614, 13.347], [2.258, 0.177, 19.68], [7.872, 5.03, 13.703], [2.111, 8.962, 12.449], [0.627, 8.293, 16.861], [1.89, 1.798, 13.803], [8.908, 7.314, 16.255], [5.587, 0.732, 11.872], [1.874, 10.01, 14.848], [5.271, 7.112, 15.582], [4.162, 9.189, 14.476], [10.274, 4.421, 12.572], [3.55, 8.19, 17.171], [2.379, 7.329, 14.582], [6.995, 0.754, 15.312], [9.502, 3.543, 17.715]]}, "structure_after_r2SCAN": {"cell_angstrom": [10.5, 10.5, 29.0], "elements": "O O O O Si O Si O O O O O Si O O Si Si Si O Si Si O O O Si O Si O O Si O O O Si O O O O O Si Si O O Si O O O O O Si Si O O O O O O Si Si O Si O O O Si Si O O Si O O Si O O Hf Hf O O O O O O O O O Hf Hf O Hf O Hf Hf Hf Hf O O Hf O Hf O O O O O O O O Hf Hf O Hf Hf Hf O O O Hf O O O O O O Hf O Hf O O O O O O Hf Hf O O O Hf O O O O Hf Hf La O O O La Mg O O La La La O La O Mg O O O O", "tags": "1011000011011110101110010000111011011111000100010111010000001110010100101121121211222112121112222122121112122222112222212112111112122121111222121111111111111111111", "positions_angstrom": [[4.942, 7.439, 10.265], [8.443, 6.073, 7.774], [5.48, 5.112, 9.316], [5.676, 9.029, 12.189], [9.724, 2.888, 8.256], [2.887, 0.908, 7.96], [4.263, 3.494, 6.928], [10.034, 6.24, 5.764], [0.777, 9.366, 10.043], [0.213, 0.566, 12.237], [4.219, 4.968, 6.261], [9.864, 6.696, 10.165], [3.354, 1.859, 9.262], [3.135, 5.377, 10.464], [7.532, 7.6, 11.099], [7.697, 0.242, 5.785], [8.148, 2.169, 10.704], [8.454, 5.959, 6.141], [7.467, 0.527, 17.48], [2.478, 8.978, 13.791], [2.628, 3.976, 11.124], [3.634, 6.554, 8.123], [2.22, 6.694, 5.958], [7.659, 0.89, 11.558], [1.938, 1.7, 6.874], [7.77, 4.581, 5.551], [6.352, 8.117, 6.045], [4.83, 7.526, 5.901], [7.932, 5.172, 10.145], [6.15, 8.403, 10.816], [6.732, 2.918, 10.232], [3.028, 2.708, 6.172], [8.913, 8.843, 8.944], [9.104, 5.645, 9.169], [8.655, 2.882, 7.068], [9.106, 1.921, 9.411], [3.901, 3.354, 12.047], [8.932, 3.106, 11.754], [2.23, 2.69, 10.202], [7.263, 10.316, 16.016], [7.491, 9.409, 8.428], [9.236, 10.458, 5.342], [0.541, 7.594, 7.859], [0.561, 9.617, 11.641], [6.641, 9.567, 5.313], [3.904, 3.24, 8.52], [10.012, 4.357, 8.89], [6.541, 9.583, 9.736], [6.643, 8.289, 7.628], [4.262, 6.164, 9.552], [6.515, 4.509, 10.368], [4.653, 4.747, 14.166], [7.672, 0.173, 7.419], [9.886, 8.558, 12.078], [0.144, 10.117, 7.626], [0.609, 8.67, 5.458], [5.844, 3.1, 6.757], [0.024, 8.908, 8.707], [0.727, 7.261, 6.259], [7.322, 1.73, 5.233], [9.054, 7.288, 11.5], [0.051, 5.866, 15.808], [9.063, 6.15, 12.637], [1.306, 0.767, 5.702], [0.179, 10.134, 5.996], [5.181, 3.942, 12.886], [0.671, 2.4, 7.674], [6.062, 4.967, 11.91], [3.73, 6.478, 6.525], [7.495, 7.1, 5.499], [4.218, 1.031, 10.297], [7.357, 3.101, 6.14], [4.674, 3.611, 17.364], [6.974, 9.581, 19.527], [6.884, 7.493, 22.968], [8.655, 0.421, 19.147], [3.36, 5.777, 16.238], [8.032, 2.244, 23.395], [2.057, 0.734, 16.969], [8.358, 3.995, 21.582], [6.788, 2.474, 19.228], [1.63, 6.586, 18.267], [2.782, 5.74, 23.393], [0.384, 3.991, 21.39], [0.345, 9.243, 23.348], [3.445, 7.679, 18.811], [5.202, 4.013, 19.21], [8.034, 9.242, 23.396], [8.482, 3.992, 19.214], [5.633, 3.996, 21.383], [3.617, 10.635, 15.933], [3.686, 3.863, 15.728], [6.902, 7.509, 19.29], [6.885, 3.993, 22.969], [2.788, 9.247, 23.392], [5.592, 9.245, 23.337], [4.224, 9.246, 21.862], [9.362, 2.225, 19.806], [9.476, 9.244, 21.873], [2.787, 2.244, 23.392], [-0.082, 1.785, 15.138], [3.104, 3.993, 21.575], [8.572, 7.484, 18.164], [7.026, 6.264, 14.9], [4.182, 9.463, 19.706], [3.108, 7.494, 21.582], [1.734, 3.653, 15.384], [4.224, 2.245, 21.862], [6.887, 0.492, 22.969], [0.343, 2.245, 23.35], [9.475, 2.244, 21.874], [1.637, 3.992, 22.972], [5.614, 0.628, 19.143], [9.59, 9.253, 19.824], [8.357, 7.497, 21.577], [5.587, 5.744, 23.34], [1.637, 7.493, 22.973], [5.634, 7.492, 21.381], [0.386, 7.496, 21.389], [6.873, 5.262, 19.18], [3.107, 0.496, 21.576], [4.129, 5.736, 19.706], [1.704, 8.785, 19.355], [1.642, 0.493, 22.974], [3.674, 1.849, 14.78], [0.259, 10.494, 16.21], [1.426, 4.12, 12.185], [8.84, 10.062, 15.461], [5.417, 7.462, 18.1], [0.34, 5.748, 23.341], [-0.244, 0.496, 18.022], [8.03, 5.746, 23.392], [4.221, 5.743, 21.864], [10.262, 3.877, 15.796], [5.591, 2.246, 23.336], [4.791, 0.43, 17.401], [6.665, 8.825, 16.058], [1.698, 6.958, 16.245], [9.587, 5.694, 19.775], [8.36, 0.493, 21.583], [0.386, 0.492, 21.393], [5.635, 0.493, 21.383], [0.027, 7.512, 19.177], [9.471, 5.747, 21.868], [8.462, 1.573, 13.69], [9.145, 3.946, 14.185], [4.205, 2.132, 19.746], [6.271, 2.847, 13.255], [1.943, 0.488, 19.336], [7.635, 5.102, 13.523], [2.047, 9.203, 12.247], [0.338, 8.486, 16.632], [1.667, 1.975, 13.515], [8.7, 7.489, 15.8], [5.303, 0.696, 12.271], [1.667, 10.138, 14.643], [5.035, 7.265, 15.364], [3.998, 9.44, 14.2], [10.065, 4.52, 12.36], [3.224, 8.452, 16.861], [2.236, 7.498, 14.321], [6.582, 0.686, 14.849], [9.166, 3.798, 17.406]]}, "run_times": ["melt and quench of 2 cells with the learned potential PET-MAD, 64 runs (163 atoms): 2,056 to 5,463 s each on 4 vCPUs (AMD EPYC, Intel Xeon).", "r²SCAN relaxation, 126 runs (163 atoms): 130 to 1,142 s each on 16 vCPUs (AMD EPYC, Intel Xeon).", "HSE06 single point, 4 runs (163 atoms): 418 to 1,018 s each on 16 vCPUs (AMD EPYC, Intel Xeon)."]}